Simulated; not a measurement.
{"formula": "Nb2ZnAl3", "space_group": "P6_3/mmc", "property": "plasma frequency and Fermi velocity", "method": {"name": "r²SCAN", "program": "The DFT code and BoltzTraP2 26.3.1", "known_error": "In our tests on 28 metals, its plasma frequencies missed the measured ones by 13% in the median and were mostly too high, most of all in the magnets Fe and FeSn, at 1.7 and 2.6 times the measured."}, "notes": ["BoltzTraP2 interpolated the bands from 105 irreducible k-points. The sums over the Fermi surface are at 300 K, without spin–orbit coupling. The plasma frequency is Drude's, unscreened. All electrons are taken to have one mean free path λ, which isn't calculated. Correlations that make electrons heavier are left out."], "structure": {"cell": {"a": 5.134, "c": 8.108}, "sites": [["Nb", "4f", "1/3", "2/3", 0.0664], ["Zn", "2a", 0, 0, 0], ["Al", "6h", 0.8288, 0.6576, 0.25]], "relaxed_in": "r²SCAN", "starting_structure": "a calculated one from the Alexandria database"}, "values": {"plasma_frequency_eV": 3.67, "rms_fermi_velocity_1e5_m_per_s": 5.48, "resistivity_times_mean_free_path_1e-16_ohm_m2": 20.7, "lowest_plasma_frequency_eV": 3.48, "highest_plasma_frequency_eV": 4.02, "resistivity_times_mean_free_path_along_best_axis_1e-16_ohm_m2": 18.1, "resistivity_times_mean_free_path_along_worst_axis_1e-16_ohm_m2": 22.2}, "ground_state": {"method": "r²SCAN", "program": "dft", "energy_above_hull_meV_per_atom": 25, "magnetic_order": "none"}, "notes_on_the_results": {"notes": ["The plasma frequency is 3.48 eV in the ab plane and 4.02 along c, with a root mean square of 3.67. On their own k-mesh, these sums have 0.26 states per eV and atom at the Fermi level.", "The resistivity times λ is 22.2 × 10⁻¹⁶ Ω m² in the ab plane and 18.1 along c, with a harmonic mean of 20.7."]}, "run_times": {"this_property": ["r²SCAN single point with band energies (12 atoms, 320 k-points, bands at 48 k-points): 15 s on 4 vCPUs (AMD EPYC).", "r²SCAN single point with band energies, 2 runs (12 atoms, 320 k-points): 8 s (bands at 105 k-points) and 10 s (bands at 320 k-points) on 16 vCPUs (AMD EPYC).", "BoltzTraP2, band interpolation and Boltzmann transport, 2 runs (12 atoms, 5 bands): 5 s (48 irreducible k-points) and 6 s (105 irreducible k-points) on 4 vCPUs (AMD EPYC).", "Together these used 6.5 vCPU-minutes."]}}